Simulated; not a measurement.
{"formula": "Cr3Ge", "space_group": "Pm-3n", "property": "Raman spectrum", "method": {"name": "harmonic modes at Γ, from force constants by displacements in r²SCAN", "program": "The DFT code, with our own scripts for the modes and their symmetries", "known_error": "In our tests on 8 metals, half of 23 measured Raman lines were met within 2.1%, but three were 13 to 15% off."}, "notes": ["The lines' areas aren't calculated.", "The magnetic order has less symmetry than the atoms, and the modes are averaged over its domains, so any splitting that it causes is left out.", "Scattering by magnons is left out.", "The k-points can move a metal's low modes far: in our tests a denser mesh raised one by half in one metal, and made a large imaginary one real in another.", "The remaining notes are on the crystal's structure and ground state.", "r²SCAN puts the magnetic metals Cr, Fe and Co too low in energy beside many of their compounds, so one that has been made can seem unstable, most of all where that element is among its competing phases.", "r²SCAN can give a metal moments that are too large, or that the real one lacks, and can choose the wrong order."], "caution": "Some of these results are doubtful; see the notes after them.", "structure": {"cell": {"a": 4.676}, "sites": [["Cr", "6c", 0.25, 0, 0.5], ["Ge", "2a", 0, 0, 0]], "relaxed_in": "r²SCAN", "starting_structure": "a calculated one from the Materials Project"}, "values": {"lines_allowed_by_symmetry": 2, "strongest_line_cm-1": null, "strongest_line_percent_of_area": null, "strongest_line_efficiency_1e-9_per_cm_per_sr": null, "total_efficiency_1e-9_per_cm_per_sr": null, "lines": [{"frequency_cm-1": 233, "symmetry": "T2g", "kinetic_energy_and_motion": "Cr 100%"}, {"frequency_cm-1": 269, "symmetry": "Eg", "kinetic_energy_and_motion": "Cr 100%"}], "optical_modes_by_where_symmetry_allows_them": {"Raman": "Eg + T2g", "infrared": "2T1u", "neither Raman nor infrared": "A2g + T1g + 2T2u"}}, "ground_state": {"method": "r²SCAN", "program": "dft", "energy_above_hull_meV_per_atom": 37, "magnetic_order": "antiferromagnetic"}, "notes_on_the_results": {"notes": ["In r²SCAN the crystal has no gap, so any laser would be in resonance.", "A separate calculation of its harmonic spectrum, by frozen waves, found no imaginary mode at its own wavevectors.", "The remaining notes are on the crystal's structure and ground state.", "In its magnetic order, a distortion strains the crystal by up to 0.8% and shifts atoms by up to 0.01 Å, which is averaged out in the structure that is given."]}, "run_times": {"this_property": ["r²SCAN finite-difference Γ-point phonons with their ground state (8 atoms, 864 k-points, spin-polarised): 10 min on 16 vCPUs (AMD EPYC)."]}}